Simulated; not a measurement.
{"reaction": "[Ti(OH)₃(H₂O)₃]⁺ + e⁻ ⇌ [Ti(OH)₃(H₂O)₃]", "what": "Reduction of Ti(IV) with only water's ligands, at a net charge of +1, to Ti(III), with no proton", "about": "An equilibrium in water at 25 °C and infinite dilution, of the sort that decides what wet etches, cleans and polishes dissolve and keep in solution. A complex here has one central atom, and is given in its lowest form found, with whatever number of bound waters that has. Ions and ligands are crossed to fill series, so many of these species would really precipitate, polymerise or react further, or form too slowly to be seen, and none of that is considered.", "series": ["Reduction of M(IV) with only water's ligands, at a net charge of +1, to M(III), with no proton", "Reduction of Ti(IV) with only water's ligands, at a net charge of q, to Ti(III), with no proton"], "method": {"solvent": "There are two models of the water, both inside a continuum. The fuller one gives each solute 12 explicit outer waters, beyond any that are bound to its centre. The other has no outer waters. The continuum has no hydrogen bonds, and hydrates small or highly charged ions too weakly, so without outer waters a reaction that neutralises charge is often too favourable by many powers of ten.", "structures": "The learned potential OrbMol-v2, with a cheap continuum and corrections from DFT, searched the number of bound waters, the donors, the protons' places, the shape and the conformation. The lowest forms were then relaxed in B3LYP-D4 by PySCF, in C-PCM water with SMD's radii, with def2-SVP on H to F, def2-TZVP on heavier atoms (less the main groups' f functions), and diffuse functions on N, chalcogens and halogens. They were ranked by their free energy in ωB97M-V, the main method, less 8 kJ/mol for each bound water, which is our estimate of its gain from outer waters. The lowest was given outer waters, as were any close second and any likely form with one or two more bound waters, which may last only among outer ones. The lowest of those was then taken, by that method and the potential's vibrations, or by DFT's own where those were in doubt. It's used in every method. The model with no outer waters uses the form from which that cluster was begun, which needn't be its own lowest. Except under its clusters, a species is described below as it is with no outer waters.", "outer_waters": "The learned potential searched about 250 arrangements of the outer waters on that form, and B3LYP-D4 relaxed the whole of the likeliest cluster in which the solute keeps its protons and ligands. Its vibrations are from one-sided differences of DFT's forces, less the potential's estimate of their anharmonic error. A solute X has the chemical potential of X(H₂O)₁₂, less that of (H₂O)₁₂ at a twelfth of the liquid's concentration. One minimum so stands for the liquid's many arrangements. Bound waters may come off as it relaxes, which leaves more than 12 outer ones, and those further ones are subtracted at water's own chemical potential. The solute's conformation isn't searched again among the waters, so it may keep an inner hydrogen bond that they would really open. A free ligand, or an ion with only water's ligands, usually has the mean of two or three independent searches. Any CCSD(T) value with outer waters is ωB97M-V's, plus what CCSD(T) changes in the reaction without them, in which each proton is for this counted as H₃O⁺ less H₂O. There is none if a species has another form among the waters.", "free_energies": "All methods share the terms for nuclear motion: a rigid rotor with B3LYP-D4's unscaled harmonic vibrations, from differences of its forces, with Grimme's free-rotor entropy for modes under about 100 cm⁻¹. Small imaginary wavenumbers, which waters' nearly free turns often give, count as real. The terms include the spin's multiplicity and the symmetry number, which for a complex and its clusters is that of its donors on the nearest ideal polyhedron, halved if it's chiral and its ligand isn't. A linear complex has the whole molecule's, if that is larger. Other forms, conformers and orbital degeneracy aren't counted. Solutes are at 1 mol/L, and water is the pure liquid.", "stand_ins": "So it searched again, with a closed-shell element standing in for the centre, for the outer waters of [Ti(OH)₃(H₂O)₃]⁺, and for the outer waters of [Ti(OH)₃(H₂O)₃]. DFT relaxed both results with the real element, and the second was taken if it was clearly lower or a new form.", "energies": "Final energies are single points by PySCF, in the def2-TZVPD basis with density fitting, in SMD's continuum of water at 25 °C, with SMD18's radii for Br and I and at least 2 Å for each metal. Elements past Kr have def2's scalar-relativistic core potentials, and there is no other relativity, no spin–orbit coupling and no counterpoise correction. The second continuum is C-PCM, with 1.2 times the van der Waals radii (1.32 Å for H, and at least 2.4 Å for metals) and no surface tensions. The values in a vacuum are on the same structures. There most ions with two or more negative charges don't bind their last electrons, which only the basis holds in. Open shells are unrestricted. Several fillings of the centre's open shell were tried where its levels lie close.", "water": "With outer waters, a water molecule's chemical potential is the step from (H₂O)₁₂ to (H₂O)₁₃, by the means of about 16 searches of each. Without them, it's that of one molecule in the continuum, at 55.34 mol/L.", "protons": "With outer waters, the proton's chemical potential is calculated, as the step from (H₂O)₁₂ to H⁺(H₂O)₁₂. Without them it isn't calculated: its hydration free energy is −1112.5 kJ/mol, which Tissandier and colleagues derived from measurements (as given by Kelly, Cramer and Truhlar, J. Phys. Chem. B 111, 408).", "electrons": "The electron is at the standard hydrogen electrode, with H₂ gas at 1 bar calculated in the same method.", "properties": "Charges, spins and Wiberg's bond orders are of ωB97M-V's orbitals in SMD, in intrinsic atomic orbitals that are built on the free atoms' Hartree–Fock orbitals. The frontier levels are that calculation's too, where the lowest empty one is often a diffuse state, and the dipole is about the centre of mass.", "tests": "Of 464 species that were searched again with twice the starts, 13 came out over 14 kJ/mol lower with outer waters, which is 2.5 powers of ten in a constant, and 13 as much higher. The largest fall was 25 kJ/mol. Of 925 searches of outer waters on ions that had several, 1 ended over 25 kJ/mol above their middle one, or the lower of two. Such a stray is left out, but wouldn't be noticed in a complex with a ligand, which nearly always has only one. In 189 reactions with no outer waters, ωB97M-V/def2-QZVPPD was 2.9 kJ/mol from the main method on average (4.2% of their free energies' mean size). In 189 reactions with no outer waters, ωB97M-V by Psi4 was 0.9 kJ/mol from the main method on average (1.3% of their free energies' mean size).", "runs": "The runs below include those on rival forms, whose warnings needn't apply to the forms that are used."}, "results": [{"model": "with 12 outer waters", "equation": "[Ti(OH)₃(H₂O)₃]⁺ + e⁻ ⇌ [Ti(OH)₃(H₂O)₃]", "known_error": "Against 76 potentials that were measured, or follow from measured constants, ωB97M-V's values with 12 outer waters were 0.20 V off on average (34% of their mean size), with a mean error of +0.12. The other methods' average misses were: PBE0-D3(BJ) 0.19, r²SCAN-D4 0.31, CCSD(T) 0.08 (on 12). Between like-charged cases that differ only in the ion or the ligand, the 104 changes were off by 35% of their measured mean size, and 96% of the 83 of 0.2 V or more had the right sign. Within one oxidation state, the 46 changes were off by 14% of their measured mean size, and 100% of the 35 of 0.2 V or more had the right sign. The check of ωB97M-V, whose marks were 0.3 V, 50% and 85%, was passed. For the 4 with this case's charges, the mean error was +0.19. For the 47 with only water's ligands, the mean error was +0.14, with a standard deviation of 0.27. Too few have this ion to give an error for those.", "scatter": "Independent searches of one solute's outer waters scatter by about 6 kJ/mol, which here is a standard deviation of about 0.05 in the value.", "standard potential against the hydrogen electrode, in V": {"ωB97M-V": -0.45, "PBE0-D3(BJ)": -0.5, "r²SCAN-D4": -0.98}, "agreement": "The 3 methods agree in sign, and span 0.53, or 118% of ωB97M-V's value. They share the structures and the model of the water, whose errors aren't in that spread."}, {"model": "with no outer waters", "equation": "[Ti(OH)₃(H₂O)₃]⁺ + e⁻ ⇌ [Ti(OH)₃(H₂O)₃]", "known_error": "Against 76 potentials that were measured, or follow from measured constants, ωB97M-V's values with no outer waters were 0.47 V off on average (83% of their mean size), with a mean error of +0.43. The other methods' average misses were: PBE0-D3(BJ) 0.36, r²SCAN-D4 0.27, LC-ωPBE-D3(BJ) 0.44, CCSD(T) 0.29 (on 12). Between like-charged cases that differ only in the ion or the ligand, the 104 changes were off by 29% of their measured mean size, and 99% of the 83 of 0.2 V or more had the right sign. Within one oxidation state, the 46 changes were off by 18% of their measured mean size, and 100% of the 35 of 0.2 V or more had the right sign. The check of ωB97M-V, whose marks were 0.3 V, 50% and 85%, was missed. For the 4 with this case's charges, the mean error was +0.48. For the 47 with only water's ligands, the mean error was +0.43, with a standard deviation of 0.37. Too few have this ion to give an error for those.", "standard potential against the hydrogen electrode, in V": {"ωB97M-V": -0.48, "PBE0-D3(BJ)": -0.8, "r²SCAN-D4": -1.22, "LC-ωPBE-D3(BJ)": -0.57}, "agreement": "The 4 methods agree in sign, and span 0.74, or 154% of ωB97M-V's value. They share the structures and the model of the water, whose errors aren't in that spread.", "in_another_continuum": {"ωB97M-V in C-PCM": -0.46}}], "free_energy's_parts_kJ_per_mol, with H₂ as the reductant": {"ωB97M-V energy in a vacuum": 970.1, "ωB97M-V SMD solvation": 217.1, "the protons' cited hydration": -1112.5, "B3LYP-D4 nuclear motion, with spin and symmetry": -28.2, "total with no outer waters": 46.5, "ωB97M-V change to the model with outer waters": -3.3, "total with 12 outer waters": 43.2}, "species": [{"species": "[Ti(OH)₃(H₂O)₃]⁺", "spin": "singlet", "coordination_number": 6, "shape": "distorted octahedral", "opposite_each_other": ["H₂O and OH", "H₂O and OH", "H₂O and OH"], "bonds_to_the_centre": [{"donor": "OH", "B3LYP-D4_lengths_Å": [1.815, 1.816, 1.823], "ωB97M-V_bond_orders": [1.04, 1.03, 1.01]}, {"donor": "H₂O", "B3LYP-D4_lengths_Å": [2.198, 2.2, 2.219], "ωB97M-V_bond_orders": [0.28, 0.28, 0.26]}], "ωB97M-V_charges_e": {"Ti": 1.5, "H₂O, on average": 0.17, "OH, on average": -0.34}, "most_positive_proton": {"on": "O", "ωB97M-V_charge_e": 0.441, "B3LYP-D4_bond_length_Å": 0.971}, "ωB97M-V_levels_eV": {"highest filled": -11.354, "lowest empty": 0.302}, "ωB97M-V_dipole_D": 14.36, "ωB97M-V_SMD_solvation_energy_kJ_per_mol": -396.4, "B3LYP-D4_zero_point_energy_kJ_per_mol": 292.2, "symmetry_number": 3, "searched": {"relaxations by the learned potential": 264, "constitutions ranked by DFT": 17, "forms that DFT began to relax": 6}, "other_forms": [{"form": "[Ti(OH)₃(H₂O)₂]⁺", "spin": "singlet", "shape": "trigonal bipyramidal", "donors": {"OH": 3, "H₂O": 2}, "free_energy_above_it_with_no_outer_waters_kJ_per_mol": {"ωB97M-V": 16.8, "PBE0-D3(BJ)": 12.7, "r²SCAN-D4": 18.0, "LC-ωPBE-D3(BJ)": 12.4}}], "B3LYP-D4_harmonic_wavenumbers_cm⁻¹": "44 69 104 129 150 163 171 194 202 207 219 226 240 252 258 278 296 305 369 383 413 469 514 535 598 602 611 664 700 701 1574 1576 1581 3744 3745 3750 3779 3782 3789 3820 3821 3826", "B3LYP-D4_atoms_Å": "Ti 0.000 0.000 0.000; O 0.230 1.325 -1.765; O -0.348 -1.407 1.094; O -1.724 -0.649 -1.199; O 1.654 0.492 0.564; O -1.044 1.324 0.692; O 0.997 -1.354 -1.418; H -0.473 1.978 -1.915; H 0.429 0.935 -2.632; H -1.199 -1.579 1.528; H -1.866 -1.606 -1.280; H -1.833 -0.282 -2.092; H 2.194 1.187 0.154; H -2.014 1.305 0.636; H 0.517 -1.652 -2.208; H 1.884 -1.097 -1.719", "its_clusters_with_outer_waters": [{"hydrogen_bonds_given_to_the_outer_waters": 8, "hydrogen_bonds_taken_from_them": 4, "ωB97M-V_charge_on_them_e": 0.38, "B3LYP-D4_bonds_to_the_centre_Å": {"OH": [1.807, 1.832, 1.844], "H₂O": [2.142, 2.195, 2.31]}, "ωB97M-V_chemical_potential_less_that_with_no_outer_waters_kJ_per_mol": -14.9}, {"hydrogen_bonds_given_to_the_outer_waters": 9, "hydrogen_bonds_taken_from_them": 3, "ωB97M-V_charge_on_them_e": 0.47, "B3LYP-D4_bonds_to_the_centre_Å": {"OH": [1.822, 1.836, 1.849], "H₂O": [2.111, 2.139, 2.273]}, "ωB97M-V_chemical_potential_less_that_with_no_outer_waters_kJ_per_mol": -29.1}, {"hydrogen_bonds_given_to_the_outer_waters": 9, "hydrogen_bonds_taken_from_them": 4, "ωB97M-V_charge_on_them_e": 0.45, "B3LYP-D4_bonds_to_the_centre_Å": {"OH": [1.817, 1.828, 1.841], "H₂O": [2.166, 2.209, 2.232]}, "ωB97M-V_chemical_potential_less_that_with_no_outer_waters_kJ_per_mol": -22.2}], "the_first_cluster's_B3LYP-D4_atoms_Å": "Ti 0.000 0.000 0.000; O 0.261 1.069 -2.031; O -0.245 -1.223 1.357; O -1.449 -1.116 -1.214; O 1.428 0.936 0.594; O -1.358 1.176 0.360; O 1.346 -1.324 -1.011; H -0.500 1.649 -2.327; H 0.400 0.426 -2.744; H -1.157 -1.552 1.513; H -1.078 -1.836 -1.793; H -2.100 -0.586 -1.749; H 2.019 1.492 0.040; H -2.324 0.938 0.359; H 0.980 -2.003 -1.633; H 2.210 -0.983 -1.373; O -2.926 -2.036 0.947; H -3.290 -2.933 0.972; H -2.502 -1.938 0.066; O 1.021 -3.668 1.345; H 0.623 -2.762 1.345; H 1.915 -3.541 0.994; O 3.690 -0.337 -1.856; H 3.501 0.630 -1.834; H 3.902 -0.536 -2.780; O -3.284 0.421 -2.426; H -2.824 1.277 -2.624; H -3.749 0.161 -3.235; O -1.506 4.239 -4.920; H -0.748 3.993 -5.474; H -2.268 4.201 -5.520; O -1.581 3.815 -0.235; H -0.738 4.277 -0.112; H -1.418 2.889 0.078; O -1.772 2.644 -2.701; H -1.765 3.229 -1.904; H -1.682 3.222 -3.496; O -0.117 -3.065 -2.417; H -0.232 -3.871 -1.853; H -0.081 -3.350 -3.361; O -3.999 0.497 0.277; H -3.866 -0.424 0.584; H -3.961 0.436 -0.702; O -0.026 -3.855 -5.047; H 0.826 -3.678 -5.477; H -0.678 -3.400 -5.604; O -0.432 -5.014 -0.554; H -0.015 -5.875 -0.711; H 0.113 -4.586 0.155; O 2.709 2.202 -1.513; H 2.943 3.109 -1.761; H 1.817 2.023 -1.889"}, {"species": "[Ti(OH)₃(H₂O)₃]", "spin": "doublet", "spins_tried": ["doublet"], "ωB97M-V_⟨S²⟩": 0.752, "coordination_number": 6, "shape": "octahedral", "opposite_each_other": ["H₂O and H₂O", "H₂O and OH", "OH and OH"], "bonds_to_the_centre": [{"donor": "OH", "B3LYP-D4_lengths_Å": [1.934, 1.953, 1.956], "ωB97M-V_bond_orders": [0.72, 0.66, 0.69]}, {"donor": "H₂O", "B3LYP-D4_lengths_Å": [2.189, 2.277, 2.383], "ωB97M-V_bond_orders": [0.29, 0.24, 0.18]}], "ωB97M-V_charges_e": {"Ti": 1.34, "H₂O, on average": 0.13, "OH, on average": -0.58}, "ωB97M-V_spin_on_the_centre": 0.99, "most_positive_proton": {"on": "O", "ωB97M-V_charge_e": 0.434, "B3LYP-D4_bond_length_Å": 0.971}, "ωB97M-V_levels_eV": {"highest filled": -7.433, "lowest empty": 0.562}, "ωB97M-V_dipole_D": 8.62, "ωB97M-V_SMD_solvation_energy_kJ_per_mol": -179.2, "B3LYP-D4_zero_point_energy_kJ_per_mol": 286.8, "symmetry_number": 2, "searched": {"relaxations by the learned potential": 396, "constitutions ranked by DFT": 19, "forms that DFT began to relax": 13}, "other_forms": [{"form": "[Ti(OH)₃(H₂O)₂]", "spin": "doublet", "shape": "trigonal bipyramidal", "donors": {"OH": 3, "H₂O": 2}, "free_energy_above_it_with_no_outer_waters_kJ_per_mol": {"ωB97M-V": 1.1, "PBE0-D3(BJ)": -5.0, "r²SCAN-D4": 0.3, "LC-ωPBE-D3(BJ)": -3.9}}, {"form": "[Ti(OH)₃(H₂O)]", "spin": "doublet", "shape": "tetrahedral", "donors": {"OH": 3, "H₂O": 1}, "free_energy_above_it_with_no_outer_waters_kJ_per_mol": {"ωB97M-V": 20.3, "PBE0-D3(BJ)": 9.0, "r²SCAN-D4": 19.1, "LC-ωPBE-D3(BJ)": 10.3}}], "B3LYP-D4_harmonic_wavenumbers_cm⁻¹": "46 67 101 107 118 127 136 157 165 176 180 191 208 219 233 274 297 329 355 364 379 439 475 494 515 534 548 570 587 637 1568 1572 1576 3752 3755 3760 3789 3816 3826 3832 3834 3839", "B3LYP-D4_atoms_Å": "Ti 0.000 0.000 0.000; O 0.980 1.145 1.589; O -0.998 -1.184 -1.670; O -1.311 1.389 -0.405; O -1.741 -0.472 1.557; O 0.665 -1.700 0.639; O 1.481 0.549 -1.153; H -2.013 -1.402 1.610; H -0.992 2.130 -0.940; H 0.134 -2.360 1.104; H 1.447 0.256 -2.076; H 0.429 1.523 2.293; H -1.066 -2.136 -1.493; H 1.577 1.856 1.307; H -1.902 -0.893 -1.870; H -2.547 0.015 1.322", "its_clusters_with_outer_waters": [{"hydrogen_bonds_given_to_the_outer_waters": 7, "hydrogen_bonds_taken_from_them": 7, "ωB97M-V_charge_on_them_e": -0.14, "B3LYP-D4_bonds_to_the_centre_Å": {"OH": [1.975, 1.976, 1.981], "H₂O": [2.13, 2.238, 2.424]}, "ωB97M-V_chemical_potential_less_that_with_no_outer_waters_kJ_per_mol": -35.1}, {"hydrogen_bonds_given_to_the_outer_waters": 8, "hydrogen_bonds_taken_from_them": 6, "ωB97M-V_charge_on_them_e": -0.06, "B3LYP-D4_bonds_to_the_centre_Å": {"OH": [1.936, 1.985, 1.999], "H₂O": [2.167, 2.277, 2.363]}, "ωB97M-V_chemical_potential_less_that_with_no_outer_waters_kJ_per_mol": -25.5}, {"hydrogen_bonds_given_to_the_outer_waters": 8, "hydrogen_bonds_taken_from_them": 6, "ωB97M-V_charge_on_them_e": -0.04, "B3LYP-D4_bonds_to_the_centre_Å": {"OH": [1.965, 1.977, 1.987], "H₂O": [2.162, 2.191, 2.45]}, "ωB97M-V_chemical_potential_less_that_with_no_outer_waters_kJ_per_mol": -37.0}], "the_first_cluster's_B3LYP-D4_atoms_Å": "Ti 0.000 0.000 0.000; O 1.240 0.927 1.463; O -1.139 -1.002 -1.646; O -1.086 1.612 -0.379; O -1.737 -0.203 1.679; O 0.496 -1.802 0.638; O 1.483 0.240 -1.284; H -1.757 -1.091 2.109; H -0.938 2.015 -1.248; H -0.135 -2.274 1.210; H 1.361 -0.182 -2.148; H 1.083 0.887 2.446; H -0.706 -1.863 -1.843; H 1.584 1.837 1.278; H -2.096 -1.201 -1.481; H -2.611 -0.029 1.275; O -0.782 3.627 1.420; H -0.932 2.908 0.751; H 0.187 3.747 1.392; O 2.171 2.776 -1.696; H 3.056 2.782 -2.090; H 1.941 1.808 -1.574; O 3.858 -0.540 -0.138; H 3.573 -1.023 0.662; H 3.009 -0.262 -0.564; O 0.955 -1.892 4.248; H 1.267 -2.350 5.043; H 1.667 -2.007 3.567; O 2.670 -2.046 2.100; H 1.863 -1.983 1.500; H 3.008 -2.946 1.981; O -1.617 1.931 3.475; H -1.306 2.621 2.842; H -1.744 1.148 2.893; O 0.861 0.888 4.115; H 0.792 -0.077 4.288; H -0.061 1.235 4.066; O -3.799 -1.364 -1.217; H -3.910 -0.504 -0.745; H -3.981 -2.043 -0.550; O 2.024 3.460 0.900; H 2.166 3.313 -0.075; H 2.876 3.754 1.256; O -3.637 1.022 0.063; H -2.730 1.380 -0.164; H -4.193 1.776 0.303; O 0.511 -3.237 -1.645; H 0.098 -4.101 -1.495; H 0.594 -2.826 -0.742; O -1.254 -2.616 2.802; H -0.524 -2.448 3.446; H -1.850 -3.256 3.218"}], "run_times": ["a search by a learned potential (OrbMol-v2, with a cheap continuum), with single points by B3LYP-D4 in C-PCM water in PySCF, 4 runs (3 to 19 atoms): 18 to 246 s each on 8 vCPUs (AMD EPYC).", "relaxation of the likeliest forms by B3LYP-D4 in C-PCM water, in PySCF, 3 runs (16 atoms): 491 to 678 s each on 8 vCPUs (AMD EPYC, Intel Xeon).", "a search by a learned potential (OrbMol-v2, with a cheap continuum), with single points and forces by B3LYP-D4 in C-PCM water in PySCF, 2 runs (19 atoms): 242 to 252 s each on 8 vCPUs (AMD EPYC).", "relaxation of the likeliest forms by B3LYP-D4 in C-PCM water, in PySCF, 2 runs (3 to 10 atoms): 17 to 70 s each on 4 vCPUs (AMD EPYC).", "vibrations by B3LYP-D4 in C-PCM water, in PySCF, 4 runs (2 to 13 atoms): 5 to 342 s each on 4 vCPUs (AMD EPYC, Intel Xeon).", "def2-TZVPD single points in PySCF, in four functionals in SMD water, and in ωB97M-V also in C-PCM and a vacuum, 11 runs (2 to 16 atoms): 5 to 418 s each on 4 vCPUs (AMD EPYC, Intel Xeon).", "vibrations by B3LYP-D4 in C-PCM water, in PySCF, 3 runs (13 to 16 atoms): 172 to 232 s each on 16 vCPUs (AMD EPYC, Intel Xeon).", "a search for forms with more bound waters by a learned potential (OrbMol-v2, with a cheap continuum), with single points by B3LYP-D4 in C-PCM water in PySCF (19 atoms): 38 s on 8 vCPUs (Intel Xeon).", "a search of outer waters by a learned potential (OrbMol-v2, with a cheap continuum), 6 runs (52 atoms): 616 to 1,199 s each on 32 vCPUs (AMD EPYC, Intel Xeon).", "relaxation with outer waters by B3LYP-D4 in C-PCM water, in PySCF, 12 runs (52 atoms): 577 to 1,254 s each on 16 vCPUs (AMD EPYC, Intel Xeon).", "a search of outer waters by a learned potential (OrbMol-v2, with a cheap continuum), with a closed-shell stand-in for the centre, 6 runs (52 atoms): 916 to 1,408 s each on 32 vCPUs (AMD EPYC, Intel Xeon).", "vibrations with outer waters by B3LYP-D4 in C-PCM water, in PySCF, 15 runs (52 atoms): 1,189 to 2,080 s each on 32 vCPUs (AMD EPYC, Intel Xeon).", "def2-TZVPD single points in PySCF, in three functionals in SMD water, 6 runs (52 atoms): 1,012 to 1,249 s each on 16 vCPUs (AMD EPYC).", "relaxation by B3LYP-D4 in C-PCM water, in PySCF (2 atoms): 17 s on 4 vCPUs (AMD EPYC)."]}